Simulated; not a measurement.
{"formula": "NaPaCl6", "space_group": "R-3", "property": "relaxed structure and formation energy", "method": {"name": "r²SCAN+rVV10", "program": "dft", "known_error": "On compounds of Pa to Cm in our tests, with or without rVV10, it missed over 50 measured formation enthalpies by 0.07 to 0.08 eV per atom and 147 volumes by 2.2% on average. Its competing phases and elements may have used any of our builds. Put on one zero, their energies agreed within 0.13 meV per atom in nine of ten, but about one magnetic run in fifty ended in another state."}, "notes": ["The values with spin–orbit coupling rest on a further run, with no atom moved. All the others leave it out. With Pa to Cm we haven't tested the coupling's effect on the formation energy against measurement, and it can differ much between functionals and between programs.", "The hull is built from a list of measured and predicted phases of these elements, in the same method. Most of those were relaxed by a learned potential and then loosely by DFT, which in a few left the potential's cell as it was.", "In our tests the cohesive energies of Th to Cm missed by up to 1 eV per atom.", "The formation energy is relative to bcc Na, tetragonal Pa and Cl₂ molecules.", "Few compounds of Pa have been made, so a missing competing phase is likelier than usual.", "Protactinium has no stable isotope, so this crystal is radioactive.", "Where empty 5f levels set the gap, that in r²SCAN+rVV10 can be far narrower than a hybrid functional's, and we haven't tested it against measurement.", "With spin–orbit coupling a gap in r²SCAN+rVV10 is usually too narrow, so it needn't be nearer the real one than the gap without."], "values": {"formation_energy_eV_per_atom": -2.188, "energy_above_hull_meV_per_atom": 0, "cohesive_energy_eV_per_atom": 4.17, "band_gap_eV": 2.99, "gap_is_direct": true, "least_direct_gap_eV": 2.99, "density_g_per_cm3": 3.46, "volume_Å3_per_atom": 28.01, "magnetic_order": "none", "formation_energy_with_spin_orbit_eV_per_atom": -2.198, "band_gap_with_spin_orbit_eV": 2.83, "least_direct_gap_with_spin_orbit_eV": 2.84, "dimensions_of_bonding": 3, "is_polar": false, "nearest_neighbours_Å": {"Pa–Cl": 2.55, "Na–Cl": 2.78}, "neighbours": {"Na": "6 Cl at 2.78 Å [NaCl₆ octahedron]", "Pa": "6 Cl at 2.55 Å [PaCl₆ octahedron]", "Cl": "1 Pa at 2.55 Å and 1 Na at 2.78 Å"}, "lowest_mixture_of_other_formulas": [{"formula": "PaCl5", "space_group": "C2/c", "share_of_atoms": 0.75, "formation_energy_eV_per_atom": -2.158, "structure_is_from": "the Materials Project"}, {"formula": "NaCl", "space_group": "Fm-3m", "share_of_atoms": 0.25, "formation_energy_eV_per_atom": -2.147, "structure_is_from": "the Materials Project"}], "energy_above_that_mixture_meV_per_atom": -32}, "structure": {"cell": {"a": 6.511, "c": 18.308}, "sites": [["Na", "3a", 0, 0, 0], ["Pa", "3b", 0, 0, 0.5], ["Cl", "18f", -0.0156, 0.3121, 0.5805]], "relaxed_in": "r²SCAN+rVV10", "before_relaxation": {"source": "a guess, made by putting other elements into another crystal's structure, and relaxing or resizing it with learned potentials", "space_group": "R-3", "cell": {"a": 6.832, "c": 18.848}, "sites": [["Na", "3a", 0, 0, 0], ["Pa", "3b", 0, 0, 0.5], ["Cl", "18f", 0.0172, 0.313, 0.5787]]}}, "notes_on_the_results": {"notes": ["DFT reaches this structure both by itself and after a learned potential has taken the relaxation's first steps. No distortion of lower symmetry was looked for, except any that an order of spins or orbitals brings, so the crystal may be unstable against one.", "Through its 6 Cl, Na shares corners with 6 Pa. Through its 6 Cl, Pa shares corners with 6 Na.", "Another structure of this formula, one from Alexandria in space group C2/m, lies 11 meV per atom above the crystal.", "No moments survive from a start with parallel spins.", "The band gap is direct, at the zone-boundary point k = (0, 0.5, 1). The conduction bands are as low at the zone-boundary point k = (0.5, 0, 0.5), to within 0.01 eV. Here k is in the reciprocal axes of the conventional cell."]}, "run_times": {"relaxation_and_ground_state": ["The learned potential PET-MAD, first guess at the structure, which DFT may not use (8 atoms): 11 s on 4 vCPUs (AMD EPYC).", "r²SCAN+rVV10 single point, 4 runs (8 atoms): from 8 s (3×3×3 k-mesh) to 16 s (50 k-points, spin-polarised) on 4 vCPUs (Intel Xeon), summing to 52 s.", "r²SCAN+rVV10 relaxation, 2 runs (8 atoms): 14 s (3×3×3 k-mesh, 5 steps) and 17 s (50 k-points, 6 steps) on 4 vCPUs (Intel Xeon).", "r²SCAN+rVV10 single point with band energies, 2 runs (8 atoms, 50 k-points): 15 s (bands at 63 k-points) and 19 s (bands at 60 k-points) on 4 vCPUs (Intel Xeon).", "r²SCAN+rVV10+SOC single point with band energies, 2 runs (8 atoms, 3×3×3 k-mesh): 4 s (bands at 9 k-points) and 6 s (with a search for the band edges over many further k-points) on 16 vCPUs (Intel Xeon).", "Together these used 11 vCPU-minutes."]}}